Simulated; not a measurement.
{"material": "amorphous Si₇₃B₂₇ oxide", "family": "silicate glasses and oxynitrides", "design": {"base": "Si", "second": "B", "second_percent": 27, "third": null, "third_percent": 0, "fourth": null, "fourth_percent": 0, "nitrogen": 0}, "nominal_atomic_percent": {"B": 9.42, "O": 65.1, "Si": 25.48}, "method": "One cell of this glass, which learned potentials quenched from the melt and DFT then relaxed. One cell's values scatter about the glass's. Springs kept the hot anions from pairing. So fast a quench leaves more disorder than a real glass has, and the composition may really crystallise or unmix. VASP then calculated the cells in r²SCAN+rVV10 at one k-point, without spin. A cell counts as relaxed if no force is over 0.15 eV/Å. A learned potential proposes how the ions follow a strain or a field, and directions in which it slides are pinned. That can leave one cell's modulus a fifth too high. The moduli are Voigt's averages, an upper bound. Neighbours are counted within 1.32 times the cation's usual distance to its three nearest anions, and their means are over the cations. The mean bond length averages each kind of bond's median. The formation energy is from the elements' crystals and molecules, whose runs had their own cutoff and k-meshes, with no correction. The electrons' responses are plain r²SCAN's. The spectrum is of independent electrons on a finer mesh, with the empty bands raised by HSE06's shift. Tauc's line is fitted where α is 30,000 to 200,000 per cm, and no gap is given where it ends well below the cells' lowest transitions. The index is at 633 nm, from ε∞ in a finite field, with that spectrum's dispersion.", "check_against_measurements": {"summary": "Against measurements on dense films and bulk glasses of oxides and oxynitrides, this method's mean error, and its root-mean-square error in a change, were: density 1% low and 5% (45 cases); Young's modulus 18% low and 21% (29 cases); index 1% high and 3% (34 cases); dielectric constant κ 3% low and 37% (76 cases); Tauc gap 13% low and 23% (31 cases, and 1 with no value). Over amorphous materials of all sorts, they were 1% high and 2% for 50 bond lengths, and 1% high and 13% for 53 coordination numbers. No formation energy or thermal conductivity was compared.", "properties": {"density": {"bar": "met", "least_change_taken_as_resolved": "12%"}, "Young's modulus": {"bar": "missed, with an error in a change of 21% (23% among films), against a bar of 11% and 64% for predicting no change", "least_change_taken_as_resolved": "26%"}, "refractive index": {"bar": "missed, with an error in a change of 4.1% among films, against a bar of 3.5% and 19% for predicting no change", "least_change_taken_as_resolved": "7%"}, "dielectric constant κ": {"bar": "missed, with an error in a change of 37% (45% among films), against a bar of 15% and 90% for predicting no change", "least_change_taken_as_resolved": "57%"}, "Tauc gap": {"bar": "missed, with an error in a change of 23%, against a bar of 9% and 39% for predicting no change", "least_change_taken_as_resolved": "26%"}, "mean bond length": {"bar": "missed, with an error in a change of 2.7% among films, against a bar of 2% and 22% for predicting no change", "least_change_taken_as_resolved": "4%"}, "mean coordination number": {"bar": "missed, with an error in a change of 13% (15% among films), against a bar of 10% and 69% for predicting no change", "least_change_taken_as_resolved": "17%"}}}, "atoms_in_the_cell": {"B": 10, "O": 65, "Si": 25}, "density_g_per_cm3": 1.983, "youngs_modulus_gpa": 51.938, "mean_coordination": 3.714, "mean_bond_length_angstrom": 1.559, "formation_energy_ev_per_atom": -2.879, "bulk_modulus_gpa": 33.0, "shear_modulus_gpa": 20.982, "failures": [], "structure_from_the_learned_potential": {"cubic_cell_side_angstrom": 11.575, "positions_angstrom": {"B": [[11.348, 2.78, 7.854], [0.491, 5.903, 0.12], [9.778, 1.999, 0.491], [2.505, 9.675, 11.331], [0.026, 3.481, 0.281], [2.635, 10.989, 6.843], [0.072, 0.901, 9.352], [1.294, 6.747, 9.467], [8.158, 2.389, 10.221], [1.329, 3.277, 9.631]], "O": [[6.679, 8.054, 0.016], [7.13, 11.005, 8.096], [2.627, 3.189, 9.953], [2.496, 7.094, 8.934], [9.335, 7.476, 7.697], [9.36, 9.534, 4.143], [6.083, 10.688, 10.486], [4.707, 0.032, 3.573], [1.603, 9.067, 0.581], [10.917, 1.617, 8.439], [5.926, 9.631, 2.09], [10.867, 9.141, 1.968], [10.674, 10.096, 8.355], [8.274, 11.385, 5.799], [11.025, 0.147, 10.305], [1.431, 0.892, 9.205], [9.367, 2.425, 10.84], [1.417, 10.467, 7.111], [7.053, 3.435, 0.96], [5.694, 11.141, 5.93], [9.041, 1.102, 1.208], [7.527, 3.595, 10.001], [10.815, 9.176, 10.894], [3.794, 9.892, 0.168], [3.828, 0.512, 10.369], [3.407, 11.287, 7.94], [0.86, 3.47, 8.347], [5.24, 6.312, 4.834], [11.533, 7.024, 0.651], [6.752, 1.79, 6.865], [5.24, 0.346, 1.066], [7.519, 1.244, 9.894], [5.076, 3.167, 10.778], [4.516, 1.898, 5.58], [8.035, 2.553, 3.209], [10.823, 10.925, 5.809], [4.271, 6.55, 7.159], [11.479, 8.437, 6.548], [0.251, 4.728, 0.773], [2.114, 10.113, 10.083], [6.291, 4.575, 3.184], [4.57, 2.595, 8.181], [11.199, 5.839, 6.755], [8.83, 4.97, 7.515], [3.072, 11.228, 5.582], [0.121, 7.177, 8.929], [7.635, 6.648, 9.452], [6.846, 6.541, 6.974], [9.68, 4.834, 4.916], [9.674, 0.54, 3.73], [10.109, 7.077, 3.414], [8.783, 4.932, 2.437], [4.225, 5.007, 9.174], [6.013, 7.085, 2.373], [5.597, 4.236, 6.439], [1.281, 5.926, 10.571], [6.147, 5.544, 11.254], [5.077, 7.387, 9.613], [0.405, 3.086, 10.616], [8.308, 8.439, 2.004], [10.876, 2.597, 1.041], [8.689, 10.421, 10.113], [10.656, 3.237, 6.776], [7.251, 0.111, 2.844], [7.751, 6.486, 4.256]], "Si": [[7.366, 11.231, 9.668], [5.366, 2.66, 6.758], [11.473, 10.002, 6.946], [4.134, 3.439, 9.491], [5.5, 5.867, 6.365], [10.073, 4.707, 6.478], [9.659, 8.559, 2.89], [6.986, 0.174, 6.681], [7.539, 3.869, 2.433], [5.774, 11.207, 2.424], [2.692, 11.476, 9.389], [4.494, 0.315, 5.149], [0.031, 8.64, 0.614], [8.137, 6.397, 7.93], [4.768, 11.145, 11.308], [6.291, 6.136, 3.637], [9.15, 5.826, 3.756], [6.43, 3.969, 11.142], [6.394, 6.936, 10.464], [10.938, 7.249, 7.491], [3.998, 6.532, 8.749], [6.743, 8.322, 1.617], [8.526, 1.088, 2.741], [10.285, 10.326, 9.911], [9.518, 10.975, 4.867]]}}, "structure_relaxed_by_dft": {"cubic_cell_side_angstrom": 11.571, "positions_angstrom": {"B": [[11.335, 2.781, 7.853], [0.463, 5.883, 0.119], [9.765, 1.968, 0.482], [2.51, 9.678, 11.333], [0.009, 3.46, 0.296], [2.632, 10.993, 6.844], [0.07, 0.9, 9.357], [1.281, 6.724, 9.462], [8.151, 2.381, 10.205], [1.327, 3.279, 9.643]], "O": [[6.69, 8.063, 0.018], [7.135, 10.994, 8.086], [2.63, 3.196, 9.944], [2.499, 7.077, 8.965], [9.331, 7.483, 7.671], [9.366, 9.531, 4.155], [6.076, 10.679, 10.479], [4.698, 0.035, 3.569], [1.601, 9.072, 0.579], [10.916, 1.607, 8.431], [5.925, 9.636, 2.088], [10.865, 9.146, 1.969], [10.669, 10.088, 8.357], [8.271, 11.391, 5.784], [11.015, 0.146, 10.309], [1.432, 0.9, 9.224], [9.359, 2.412, 10.828], [1.413, 10.478, 7.126], [7.076, 3.431, 0.947], [5.689, 11.141, 5.925], [9.015, 1.073, 1.192], [7.524, 3.594, 9.983], [10.81, 9.168, 10.892], [3.799, 9.902, 0.181], [3.827, 0.525, 10.376], [3.408, 11.298, 7.94], [0.835, 3.482, 8.366], [5.233, 6.305, 4.828], [11.534, 7.025, 0.644], [6.755, 1.79, 6.862], [5.259, 0.359, 1.063], [7.502, 1.239, 9.887], [5.079, 3.169, 10.786], [4.512, 1.899, 5.585], [8.056, 2.555, 3.196], [10.82, 10.933, 5.817], [4.269, 6.545, 7.166], [11.483, 8.442, 6.538], [0.192, 4.719, 0.783], [2.13, 10.109, 10.076], [6.296, 4.571, 3.17], [4.578, 2.594, 8.186], [11.193, 5.838, 6.743], [8.832, 4.975, 7.515], [3.064, 11.228, 5.579], [0.123, 7.182, 8.91], [7.641, 6.664, 9.444], [6.843, 6.537, 6.966], [9.674, 4.827, 4.906], [9.685, 0.532, 3.716], [10.11, 7.079, 3.418], [8.784, 4.944, 2.422], [4.246, 5.009, 9.179], [6.015, 7.088, 2.372], [5.602, 4.236, 6.439], [1.23, 5.883, 10.55], [6.167, 5.548, 11.248], [5.079, 7.394, 9.618], [0.421, 3.063, 10.64], [8.307, 8.444, 2.014], [10.862, 2.556, 1.045], [8.681, 10.415, 10.111], [10.648, 3.234, 6.769], [7.243, 0.119, 2.868], [7.749, 6.479, 4.254]], "Si": [[7.358, 11.222, 9.659], [5.368, 2.661, 6.762], [11.472, 10.005, 6.948], [4.139, 3.44, 9.496], [5.495, 5.865, 6.362], [10.067, 4.703, 6.468], [9.662, 8.563, 2.896], [6.988, 0.174, 6.674], [7.55, 3.869, 2.42], [5.773, 11.211, 2.426], [2.694, 11.482, 9.391], [4.487, 0.318, 5.146], [0.033, 8.637, 0.617], [8.135, 6.404, 7.92], [4.771, 11.151, 11.308], [6.286, 6.131, 3.633], [9.151, 5.826, 3.75], [6.439, 3.97, 11.135], [6.403, 6.945, 10.463], [10.936, 7.252, 7.474], [4.003, 6.532, 8.756], [6.744, 8.326, 1.619], [8.527, 1.08, 2.736], [10.278, 10.32, 9.914], [9.522, 10.978, 4.867]]}}, "run_times": ["melt and quench on the learned potential PET-MAD-S 1.6 (with VASP's single points, to correct its pressure) (103 atoms): 7,369 s on 4 vCPUs (AMD EPYC).", "r²SCAN+rVV10 relaxation in VASP, 6 runs (98 to 103 atoms): 267 to 592 s each on 16 vCPUs (AMD EPYC, Intel Xeon).", "r²SCAN response to a field in VASP, 4 runs (98 to 103 atoms): 655 to 1,531 s each on 16 vCPUs (AMD EPYC, Intel Xeon).", "r²SCAN response to a field in VASP (again, by damped steps, as the Born charges had missed their sum rule), 3 runs (98 to 103 atoms): 1,503 to 2,003 s each on 16 vCPUs (AMD EPYC, Intel Xeon).", "r²SCAN+rVV10 force constants in VASP, 4 runs (98 to 103 atoms): 392 to 739 s each on 16 vCPUs (AMD EPYC, Intel Xeon).", "r²SCAN+rVV10 elastic constants in VASP, 6 runs (98 to 103 atoms): 740 to 1,042 s each on 16 vCPUs (AMD EPYC, Intel Xeon).", "HSE06 levels in VASP, 4 runs (98 to 103 atoms): 130 to 225 s each on 16 vCPUs (AMD EPYC).", "r²SCAN optical spectrum in VASP, 4 runs (98 to 103 atoms): 430 to 717 s each on 16 vCPUs (AMD EPYC, Intel Xeon).", "melt and quench on the learned potential PET-MAD-S 1.6, 5 runs (98 to 103 atoms): 2,999 to 7,600 s each on 4 vCPUs (AMD EPYC, Intel Xeon)."]}